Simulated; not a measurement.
{"formula": "GdNbO4", "space_group": "C2/c", "property": "electronic permittivity and Born charges", "method": {"name": "HSE06 perturbation theory, with the ions held, on the structure from r²SCAN, in its magnetic order", "program": "dft", "known_error": "In our tests of HSE06 on 15 magnetic insulators, beside four in which it gave no value or didn't finish, the electronic permittivity was typically 6% from the measured one, and no crystal's mean error was much over 10%, except in two compounds of Eu, whose values were 20 and 51% too high."}, "notes": ["The indices and the reflectance, at normal incidence, hold well below the gap and above the vibrations, and the polarisability is by Clausius and Mossotti's relation. A single permittivity is a mean over directions, and the single index and the reflectance follow from the mean electronic permittivity. The principal indices are listed lowest first, and the birefringence is their spread.", "Tensors have x along a and y in the plane of a and b, and a Born tensor is that of the atom at its site's listed position, with a row for each direction of the field. An element's sites are numbered in the structure's order.", "The structure's stability wasn't tested in HSE06.", "The remaining notes are on the crystal's structure and ground state.", "In a wide-gap oxide of Ti, V, Nb, Ta, Mo or W, the gap in r²SCAN is typically 0 to 15% below the measured edge of absorption, by our tests.", "r²SCAN can choose the wrong magnetic order, or give one to a crystal that really has none."], "values": {"electronic_permittivity": 4.3, "refractive_index": 2.07, "principal_refractive_indices": [2.034, 2.053, 2.136], "birefringence": 0.103, "reflectance_below_the_gap": 0.122, "electronic_polarisability_Å3_per_formula_unit": 9.53, "electronic_permittivity_tensor": [[4.43, 0, -0.17], [0, 4.14, 0], [-0.17, 0, 4.35]], "born_charges_e": [{"site": "Gd", "mean": 4.34, "tensor": [[4.56, 0, -0.05], [0, 4.03, 0], [0.4, 0, 4.42]]}, {"site": "Nb", "mean": 5.52, "tensor": [[5.73, 0, -0.53], [0, 5.27, 0], [-1.05, 0, 5.56]]}, {"site": "O1", "mean": -2.45, "tensor": [[-3.36, 1.02, 0.36], [0.97, -2.5, -0.55], [0.41, -0.47, -1.5]]}, {"site": "O2", "mean": -2.48, "tensor": [[-1.79, 0.04, -0.07], [-0.06, -2.15, -0.68], [-0.09, -0.7, -3.49]]}]}, "structure": {"cell": {"a": 7.151, "b": 11.12, "c": 5.127, "beta": 131.62}, "sites": [["Gd", "4e", 0, 0.1286, 0.25], ["Nb", "4e", 0, 0.6072, 0.25], ["O", "8f", 0.1571, 0.2909, 0.6611], ["O", "8f", 0.2444, 0.4674, 0.1968]], "relaxed_in": "r²SCAN", "starting_structure": "a calculated one from the Materials Project"}, "ground_state": {"method": "r²SCAN", "program": "dft", "energy_above_hull_meV_per_atom": 0, "magnetic_order": "antiferromagnetic"}, "run_times": {"this_property": ["HSE06 single point (12 atoms, 16 k-points, spin-polarised): 65 s on 16 vCPUs (AMD EPYC).", "HSE06 DFPT permittivity and Born charges with their ground state, 2 runs (12 atoms, spin-polarised): 9.0 min (16 k-points) and 19 min (75 k-points) on 16 vCPUs (AMD EPYC).", "Together these used 7.6 vCPU-hours."]}}